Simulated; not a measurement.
{"material": "amorphous Ti₆₇Ge₃₃ oxide", "nominal_atomic_percent": {"Ge": 11.0, "O": 66.67, "Ti": 22.33}, "how_its_cells_were_made": "The learned potential PET-MAD-S 1.6 cooled 6 melts of about 100 atoms (starting temperature 2900 to 3300 K) at 63 to 73 K/ps, with its pressure corrected to DFT's, to 45% of their starting temperature, and then to 300 K in a few ps. VASP, in r²SCAN+rVV10 without spin, then relaxed each glass's atoms and volume at 0 K. Springs kept the hot anions from pairing. So fast a quench leaves more disorder than a real glass has, and the composition may really crystallise or unmix.", "cell": "Number 2 of 6. One cell's values scatter about the glass's.", "atoms_in_the_cell": {"Ge": 11, "O": 66, "Ti": 22}, "structure": {"method": "A learned potential's quench, last relaxed in r²SCAN+rVV10 by our DFT code.", "cubic_cell_side_angstrom": 10.844, "positions_angstrom": {"Ge": [[0.65, 4.93, 2.69], [8.17, 3.44, 3.58], [4.49, 8.73, 0.43], [6.87, 4.68, 8.39], [5.97, 3.19, 5.62], [8.69, 9.94, 8.9], [7.34, 8.68, 1.68], [7.36, 0.17, 6.25], [8.29, 4.34, 0.79], [4.05, 0.54, 0.74], [5.73, 3.01, 0.02]], "O": [[7.89, 10.33, 1.56], [2.31, 5.21, 10.01], [4.4, 6.0, 1.16], [8.83, 4.61, 2.43], [9.78, 1.95, 7.82], [9.97, 6.84, 6.66], [7.76, 6.27, 8.0], [1.21, 2.79, 5.98], [4.28, 2.86, 5.47], [1.69, 1.16, 7.91], [3.16, 1.56, 10.29], [0.15, 8.61, 0.34], [1.82, 7.44, 8.34], [9.85, 8.15, 4.48], [3.08, 9.56, 7.76], [5.89, 10.14, 5.91], [4.75, 6.55, 3.94], [7.09, 1.83, 5.79], [10.4, 9.69, 8.44], [6.03, 4.34, 6.92], [2.15, 7.54, 3.72], [6.5, 8.57, 3.19], [2.41, 4.97, 2.69], [0.25, 4.69, 7.9], [1.86, 6.07, 6.11], [3.16, 8.13, 1.61], [8.65, 5.68, 10.61], [6.59, 3.91, 4.14], [0.74, 2.83, 9.76], [5.46, 1.58, 0.96], [8.75, 2.77, 0.06], [6.16, 8.09, 0.44], [8.23, 1.96, 2.64], [4.28, 3.82, 10.43], [0.42, 3.2, 2.9], [3.88, 5.96, 8.05], [2.59, 3.56, 8.02], [10.51, 0.67, 1.27], [6.01, 5.72, 9.59], [7.68, 0.41, 8.0], [5.63, 8.33, 8.52], [3.78, 7.65, 10.04], [8.54, 4.03, 8.42], [8.71, 7.61, 1.74], [7.11, 7.36, 5.49], [9.29, 3.37, 4.91], [0.16, 5.8, 1.25], [2.86, 0.49, 5.34], [1.68, 10.09, 10.07], [0.92, 9.66, 2.86], [10.59, 0.83, 4.45], [0.08, 5.76, 4.1], [4.34, 8.11, 6.25], [4.18, 0.9, 7.46], [4.66, 9.99, 1.8], [4.35, 10.23, 10.21], [8.05, 8.7, 7.71], [6.59, 4.09, 1.07], [4.08, 9.42, 4.27], [10.34, 7.03, 9.4], [2.52, 0.22, 1.69], [8.24, 8.72, 10.13], [1.05, 9.11, 5.55], [8.67, 10.06, 5.56], [8.77, 0.54, 10.06], [6.54, 2.88, 9.28]], "Ti": [[3.89, 7.81, 8.0], [8.42, 2.12, 9.01], [4.03, 10.1, 6.15], [2.89, 9.42, 2.95], [5.59, 7.98, 4.63], [3.43, 6.44, 2.7], [0.03, 2.55, 4.57], [9.66, 5.84, 8.15], [0.87, 10.25, 1.03], [2.97, 1.95, 6.37], [4.13, 5.78, 10.28], [2.96, 0.25, 8.84], [0.82, 7.15, 5.01], [0.55, 2.73, 7.93], [2.06, 5.59, 7.8], [2.47, 3.37, 9.83], [9.88, 7.0, 0.5], [0.71, 8.62, 9.3], [8.74, 1.01, 1.17], [7.02, 7.58, 9.21], [10.69, 9.82, 4.51], [8.62, 8.07, 6.01]]}}, "density": {"method": "The volume that VASP's r²SCAN+rVV10 gave after the learned potential's quench.", "known_error": "It was 4% from the measured density (root mean square) in 45 oxide glasses and dense films.", "g_per_cm3": 3.79}, "thermal_conductivity": {"method": "Calculated by the harmonic theory of Allen and Feldman, in r²SCAN+rVV10 without spin, by our plane-wave PAW DFT code. That relaxed the cell's atoms again at its volume, to 0.003 eV/Å, and found its force constants by perturbation theory, at 500 eV and Γ. They were interpolated to 4×4×4 wavevectors, with the long-ranged forces of the Born charges. A mode's diffusivity sums its couplings to the others by the heat flux, and we gave that sum's delta function a Gaussian's standard deviation of 1.2 meV, which is four spacings of the lower half of the modes. The modes have Bose–Einstein statistics, and the structure is frozen at every temperature. Anharmonicity, the long free paths of sound waves, any electrons' heat and a film's interfaces are left out.", "known_error": "It usually reads low, and it failed its check on films. For about 55 bulk oxide glasses at room temperature, it gave a median 0.8 of the measured value, and 0.65 to 1.1 for eight in ten. About a quarter of those were measured as diffusivities, which we multiplied by our own heat capacities. For 19 oxide and nitride films the median was 0.8 too, but that range was 0.5 to 1.6, and it predicted the changes between one laboratory's films no better than assuming none. In–Zn and In–Ga–Zn oxides read 0.45 to 0.75, and no oxide of Hf or Zr could be checked. Other temperatures are nearly unchecked, and the cold values can be much lower still, as Si₃N₄'s was at 100 K.", "at_300_k_w_per_m_k": 0.844, "along_x_y_and_z_at_300_k_w_per_m_k": [0.854, 0.906, 0.774], "by_temperature_w_per_m_k": {"100 K": 0.408, "150 K": 0.571, "200 K": 0.691, "250 K": 0.779, "300 K": 0.844, "400 K": 0.93, "500 K": 0.981, "600 K": 1.01}}, "dielectric_response": {"method": "Perturbation theory in r²SCAN+rVV10 by our DFT code, on a shifted 2×2×2 mesh, with the ions' part from the harmonic modes at Γ. One soft mode can dominate that part in a cell.", "known_error": "These weren't themselves checked against measurements. In 356 oxide cells both constants were a median 2% above those of a method in VASP, whose static constant erred by about 25% against measured oxides. That one was 1.6 to 1.8 times too high for five of nine films with much La or Zr, and only 0.4 to 0.6 of the four highest measured constants, those of Nb₂O₅, SrTa₂O₆, LaLuO₃ and a bismuth borate.", "electronic_dielectric_constant": 4.2, "static_dielectric_constant": 14.4, "mean_born_charges_e": {"Ge": 3.88, "O": -2.24, "Ti": 4.78}}, "run_times": ["r²SCAN+rVV10 relaxation, perturbation theory with a field and Allen–Feldman sums in our DFT code (99 atoms): 483 s on 16 vCPUs (AMD EPYC)."]}